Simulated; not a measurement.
{"formula": "MgCuP", "space_group": "Pnma", "property": "phonon spectrum", "method": {"name": "harmonic phonons by finite displacements in r²SCAN", "program": "The DFT code for the forces and phonopy 4.13 for the interpolation, with our own scripts for the force constants and sums", "known_error": "In our tests of r²SCAN on insulators without moments, the highest optical frequency at Γ, without any longitudinal shift, was typically 1.3% from the measured one (91 crystals) and the entropy at 298 K 1.2% (62), with nine in ten within about 6 and 4%, but one soft polar mode was 30% too low."}, "notes": ["The force constants are from frozen waves at 10 distinct wavevectors, on a superlattice that is at least 14 Å across.", "The LO–TO splitting is from Born charges and ε∞ found by perturbation theory with r²SCAN.", "The optical frequencies at Γ are without the shift of the longitudinal modes.", "The sums over the modes are given whether or not the crystal survives to each temperature, and leave out anharmonicity and thermal expansion.", "An instability between the calculated wavevectors could be missed, as could a weak one to a uniform strain.", "The Debye temperature is that of a Debye spectrum with the same mean frequency, and can lie far from the usual one, which rests on the sound waves.", "The dispersion's lines are in the reciprocal axes of the conventional cell, and run from Γ up to the wave that doubles the primitive cell. A point with * is interpolated, which is least sure for the lowest branches, and can make a real mode imaginary. At ζ = 0 the longitudinal modes have their shift for that direction.", "Wavevectors q are in the reciprocal axes of the conventional cell."], "caution": "The crystal's structure or ground state is in some doubt; see the notes after the results.", "structure": {"cell": {"a": 6.494, "b": 3.824, "c": 7.089}, "sites": [["Mg", "4c", 0.0311, 0.25, 0.1802], ["Cu", "4c", 0.1253, 0.25, 0.5615], ["P", "4c", 0.2537, 0.25, 0.8785]], "relaxed_in": "r²SCAN", "starting_structure": "a calculated one from the Materials Project"}, "values": {"has_imaginary_modes": false, "highest_frequency_cm-1": 359, "optical_frequencies_at_gamma_cm-1": [74, 98, 107, 109, 110, 114, 115, 118, 135, 138, 152, 164, 175, 181, 190, 204, 218, 219, 227, 227, 240, 253, 263, 267, 271, 292, 301, 303, 317, 319, 335, 336, 338], "highest_longitudinal_frequency_at_gamma_cm-1": 359, "frequencies_at_zone_boundary_cm-1": {"q = (0, 0, 1/2)": [63, 63, 72, 72, 110, 110, 114, 114, 115, 115, 132, 132, 152, 152, 153, 153, 193, 193, 205, 205, 224, 224, 231, 231, 270, 270, 278, 278, 287, 287, 319, 319, 327, 327, 343, 343], "q = (1/2, 0, 0)": [65, 65, 77, 77, 91, 91, 103, 103, 108, 108, 134, 134, 170, 170, 170, 170, 184, 184, 201, 201, 213, 213, 246, 246, 266, 266, 270, 270, 281, 281, 305, 305, 336, 336, 353, 353], "q = (1/2, 0, 1/2)": [76, 76, 83, 83, 103, 103, 104, 104, 118, 118, 132, 132, 166, 166, 167, 167, 185, 185, 205, 205, 243, 243, 243, 243, 255, 255, 265, 265, 282, 282, 306, 306, 334, 334, 340, 340], "q = (0, 1/2, 1/2)": [85, 85, 87, 87, 97, 97, 117, 117, 122, 122, 138, 138, 170, 170, 179, 179, 191, 191, 197, 197, 217, 217, 251, 251, 290, 290, 293, 293, 308, 308, 317, 317, 327, 327, 334, 334], "q = (0, 1/2, 0)": [86, 86, 97, 97, 108, 108, 115, 115, 123, 123, 132, 132, 168, 168, 176, 176, 204, 204, 208, 208, 227, 227, 250, 250, 272, 272, 300, 300, 315, 315, 316, 316, 325, 325, 326, 326], "q = (1/2, 1/2, 0)": [88, 88, 88, 88, 110, 110, 110, 110, 128, 128, 128, 128, 179, 179, 179, 179, 201, 201, 201, 201, 236, 236, 236, 236, 287, 287, 287, 287, 310, 310, 310, 310, 328, 328, 328, 328], "q = (1/2, 1/2, 1/2)": [89, 89, 89, 89, 104, 104, 104, 104, 130, 130, 130, 130, 180, 180, 180, 180, 195, 195, 195, 195, 237, 237, 237, 237, 281, 281, 281, 281, 313, 313, 313, 313, 327, 327, 327, 327]}, "dispersion_cm-1": {"(ζ, 0, 0)": {"ζ = 0": [0, 0, 0, 74, 98, 107, 109, 110, 115, 115, 118, 137, 138, 152, 164, 175, 181, 190, 204, 218, 219, 227, 229, 240, 253, 267, 271, 292, 301, 303, 311, 317, 319, 335, 338, 358], "ζ = 1/4*": [37, 44, 72, 75, 94, 99, 107, 108, 109, 110, 125, 137, 145, 159, 169, 178, 182, 183, 199, 203, 213, 236, 242, 251, 251, 252, 274, 286, 289, 295, 309, 311, 327, 336, 345, 358], "ζ = 1/2": [65, 65, 77, 77, 91, 91, 103, 103, 108, 108, 134, 134, 170, 170, 170, 170, 184, 184, 201, 201, 213, 213, 246, 246, 266, 266, 270, 270, 281, 281, 305, 305, 336, 336, 353, 353]}, "(0, ζ, 0)": {"ζ = 0": [0, 0, 0, 74, 98, 107, 109, 110, 115, 115, 118, 135, 138, 153, 164, 175, 181, 190, 204, 218, 219, 227, 227, 240, 263, 267, 271, 292, 301, 303, 317, 319, 334, 335, 335, 338], "ζ = 1/4*": [55, 72, 95, 96, 98, 109, 109, 113, 117, 119, 124, 135, 144, 177, 177, 192, 193, 197, 204, 208, 215, 236, 240, 268, 269, 277, 286, 287, 293, 309, 312, 323, 324, 325, 329, 334], "ζ = 1/2": [86, 86, 97, 97, 108, 108, 115, 115, 123, 123, 132, 132, 168, 168, 176, 176, 204, 204, 208, 208, 227, 227, 250, 250, 272, 272, 300, 300, 315, 315, 316, 316, 325, 325, 326, 326]}, "(0, 0, ζ)": {"ζ = 0": [0, 0, 0, 74, 98, 107, 109, 110, 115, 115, 118, 135, 138, 152, 164, 175, 181, 190, 204, 218, 219, 227, 227, 240, 253, 263, 270, 292, 301, 303, 312, 317, 319, 335, 335, 352], "ζ = 1/4*": [37, 41, 70, 73, 91, 109, 109, 115, 115, 116, 125, 134, 142, 152, 157, 169, 189, 191, 208, 211, 215, 228, 229, 235, 263, 266, 270, 289, 292, 300, 311, 320, 322, 332, 340, 348], "ζ = 1/2": [63, 63, 72, 72, 110, 110, 114, 114, 115, 115, 132, 132, 152, 152, 153, 153, 193, 193, 205, 205, 224, 224, 231, 231, 270, 270, 278, 278, 287, 287, 319, 319, 327, 327, 343, 343]}}, "density_of_states": {"bin_width_cm-1": 20, "percent_of_modes": [0, 0, 1, 3, 10, 11, 9, 2, 6, 10, 6, 4, 5, 7, 7, 8, 10, 1]}, "mean_frequency_cm-1": 204, "mean_frequency_by_element_cm-1": {"Mg": 225, "Cu": 119, "P": 267}, "debye_temperature_of_the_mean_frequency_K": 391, "widest_gap_cm-1": 0, "zero_point_energy_meV_per_atom": 37.9, "vibrational_free_energy_meV_per_atom": {"50 K": 38, "100 K": 35, "200 K": 20, "298 K": -6, "600 K": -125, "1000 K": -343}, "vibrational_entropy_J_per_K_mol_atoms": {"50 K": 2.2, "100 K": 8.5, "200 K": 20.4, "298 K": 29.1, "600 K": 45.7, "1000 K": 58.3}, "isochoric_heat_capacity_J_per_K_mol_atoms": {"50 K": 5.2, "100 K": 13.3, "200 K": 20.5, "298 K": 22.8, "600 K": 24.4, "1000 K": 24.7}, "isochoric_specific_heat_at_298_K_J_per_g_K": 0.575, "mean_on_site_force_constant_N_per_m": {"Mg": 78, "Cu": 61, "P": 139}, "rms_displacement_along_one_axis_at_298_K_Å": {"Mg": 0.094, "Cu": 0.105, "P": 0.077}, "rms_displacement_along_one_axis_at_0_K_Å": {"Mg": 0.058, "Cu": 0.05, "P": 0.048}, "rms_displacement_by_axis_at_298_K_Å": {"Mg": {"a": 0.097, "b": 0.098, "c": 0.087}, "Cu": {"a": 0.114, "b": 0.104, "c": 0.096}, "P": {"a": 0.077, "b": 0.077, "c": 0.078}}}, "ground_state": {"method": "r²SCAN", "program": "dft", "energy_above_hull_meV_per_atom": 0, "magnetic_order": "none"}, "notes_on_the_results": {"notes": ["The zone's boundary is listed only where a wave doubles the cell. The softest mode there has 76% of its kinetic energy on Cu and 15% on P, and moves the atoms mostly along b. Cu moves furthest.", "The spectrum has no gap wider than 6 cm⁻¹.", "The remaining notes are on the crystal's structure and ground state.", "In r²SCAN, a gap as narrow as this crystal's is often half the real one, or less."]}, "run_times": {"this_property": ["r²SCAN single point (12 atoms, 384 k-points): 27 s on 4 vCPUs (AMD EPYC).", "r²SCAN single point, 50 runs: from 22 s (12 atoms, 384 k-points) to 1.9 min (24 atoms, 192 k-points) on 16 vCPUs (AMD EPYC), summing to 36 min.", "r²SCAN single point, 18 runs (48 atoms, 96 k-points): 86 s to 2.3 min each on 16 vCPUs (AMD EPYC), summing to 31 min.", "r²SCAN DFPT permittivity and Born charges with their ground state (12 atoms, 128 k-points, 432-point k-mesh for the density and further k-points of its own for the field's response): 1.7 min on 16 vCPUs (AMD EPYC).", "phonopy, phonon spectrum and thermal properties from given force constants (12 atoms): 4 s on 4 vCPUs (AMD EPYC).", "phonopy, phonon density of states from given force constants (12 atoms): 3 s on 4 vCPUs (AMD EPYC).", "phonopy, phonon dispersion from given force constants (12 atoms): 2 s on 4 vCPUs (AMD EPYC).", "Together these used 18 vCPU-hours."]}}